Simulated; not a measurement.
{"formula": "K2NaUBr8", "space_group": "P2/m", "property": "band gap", "method": {"name": "HSE06, without phonons or spin–orbit coupling", "program": "dft", "known_error": "We have no test on such magnets, and in our tests on four magnetic dioxides of actinides HSE06 missed the measured gap by 0.3 eV on average."}, "notes": ["The least direct gap is taken within one spin.", "HSE06's band edges were sought on its k-mesh, at points where the ground state's bands lie at or near their edges, and where its own levels pointed to a narrower gap. So a place that symmetry doesn't fix is usually taken from those bands, and is only rough.", "Spin–orbit coupling, which is left out, splits a partly filled f shell, and may change this gap markedly.", "Coordinates of k are in the reciprocal axes of the conventional cell.", "The remaining notes are on the crystal's structure and ground state.", "The ground state's moments on uranium are the spins alone, without the orbital moments that spin–orbit coupling brings. The real moments on uranium, and their order, may be quite different, or they may vanish.", "r²SCAN+U can choose the wrong magnetic order, or give one to a crystal that really has none."], "caution": "The crystal's structure or ground state is in some doubt; see the notes after the results.", "values": {"band_gap_eV": 1.71, "gap_type": "indirect", "valence_top_at": "zone-boundary point k = (0.5, 0.5, −0.5)", "conduction_bottom_at": "zone-boundary point k = (0.5, 0, 0)", "least_direct_gap_eV": 1.75, "least_direct_gap_at": "near k = (0.34, 0.04, 0.29)", "band_gap_with_spin_orbit_eV": null, "sizes_of_the_largest_moments_within_atomic_spheres_μB": {"U": 1.17}}, "structure": {"cell": {"a": 6.6, "b": 9.49, "c": 7.597, "beta": 92.62}, "sites": [["K", "2i", 0, 0.2313, 0], ["Na", "1g", 0.5, 0, 0.5], ["U", "1h", 0.5, 0.5, 0.5], ["Br", "2m", 0.2248, 0, 0.2234], ["Br", "2n", 0.2697, 0.5, 0.1936], ["Br", "4o", 0.2651, 0.2973, 0.6304]], "relaxed_in": "r²SCAN+U (U = 1 eV on uranium)", "starting_structure": "a calculated one from the Alexandria database"}, "ground_state": {"method": "r²SCAN+U", "program": "dft", "energy_above_hull_meV_per_atom": 82, "band_gap_eV": 0.77, "band_gap_with_spin_orbit_eV": 0.66, "magnetic_order": "ferromagnetic", "kind_of_order_is_decided_in_this_method": false}, "notes_on_the_results": {"notes": ["Both edges belong to the majority spin.", "HSE06 with spin–orbit coupling isn't set up here for magnets. The change that the coupling makes in r²SCAN+U would leave a gap of 1.60 eV, but what it does to this partly filled shell there needn't hold in HSE06.", "The remaining notes are on the crystal's structure and ground state.", "The magnetic order is undecided, since the lowest states are too close to rank with confidence."]}, "run_times": {"this_property": ["HSE06 single point with band energies, 2 runs (12 atoms, 20 k-points, bands at 8 k-points, spin-polarised): 7.6 to 9.6 min each on 16 vCPUs (Intel Xeon).", "PBEsol+U single point, 2 runs (12 atoms, 8 k-points, spin-polarised): 7 to 46 s each on 4 vCPUs (AMD EPYC).", "PBEsol+U search for the lowest filling of the orbitals (12 atoms, 8 k-points, spin-polarised, light settings): 1.9 min on 4 vCPUs (AMD EPYC).", "Together these used 4.8 vCPU-hours."]}}